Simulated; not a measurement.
{"formula": "LaPd2Bi", "space_group": "Pmmn", "property": "optical response and colour of a metal", "method": {"name": "r²SCAN", "program": "dft", "known_error": "In our tests on 21 metals, its reflectance near 633 nm missed the measured one by 4 percentage points in the median, but by 19 to 28 in copper, TiN and AuAl₂, and in an earlier test by 38 in VN."}, "notes": ["The spectrum is that of independent particles, without local fields or spin–orbit coupling. The free electrons' damping isn't calculated, but taken as 0.1 eV. The transitions between bands are smeared by 0.1 eV, and their lifetimes, which would smooth peaks and dips, are left out.", "A reflectance is a flat surface's at normal incidence, and the colour is that of its mirror reflection in daylight. They and ε are means over polarisations. The film is free-standing and has that mean ε, and the sunlight is AM1.5G. The sphere is far smaller than the wavelength, and a value for a range is a mean over photon energy. The dip is the lowest clear local minimum from 390 to 750 nm, and its place is only rough.", "r²SCAN misplaces the f levels of La, so the transitions from or to them are unreliable.", "The lowest plasmon is taken as the first energy at which ε₁ rises through zero with an ε₂ under 2, or under 5 if that zero is sharp. The strongest peak of energy loss can lie far higher. Over 8 eV ε₁ often grazes zero, so the plasmon can be many eV wide, and another zero could have counted. Its energy hasn't been tested against measurement."], "structure": {"origin_choice": 2, "cell": {"a": 4.861, "b": 7.058, "c": 5.366}, "sites": [["La", "2a", 0.25, 0.25, 0.1858], ["Pd", "4e", 0.25, 0.0341, 0.6387], ["Bi", "2b", 0.25, 0.75, 0.2504]], "relaxed_in": "r²SCAN", "starting_structure": "a calculated one from the Alexandria database"}, "values": {"unscreened_plasma_energy_of_free_electrons_eV": 2.93, "least_unscreened_plasma_energy_over_polarisations_eV": 1.98, "polarisation_of_plasmon_and_onset": "along b", "lowest_plasmon_eV": 11.62, "interband_onset_eV": null, "reflectance_percent": {"450 nm": 37, "550 nm": 40, "633 nm": 49, "650 nm": 51}, "permittivity_at_633_nm": {"ε1": -0.92, "ε2": 14}, "dip_in_reflectance": {"wavelength_nm": 440, "reflectance_percent": 37}, "interband_ε2": {"0.5 eV": 35, "0.75 eV": 32, "1 eV": 32, "1.25 eV": 26, "1.5 eV": 23, "2 eV": 13, "3 eV": 11, "5 eV": 10}, "plasmonic_quality_−ε1/ε2_at_633_nm": 0.07, "colour_CIELAB": {"L*": 70, "a*": 6, "b*": 5, "C*": 7}, "sunlight_absorbed_by_an_opaque_piece_percent": 49, "daylight_through_a_10_nm_film_percent": 37, "width_of_hyperbolic_range_eV": 0.0, "absorption_of_a_small_sphere_in_water_um2_per_um3": {"400 to 700 nm": 17, "700 to 1350 nm": 5.5}, "mean_interband_ε2_from_800_to_2500_nm": 29}, "ground_state": {"method": "r²SCAN", "program": "dft", "energy_above_hull_meV_per_atom": 76, "magnetic_order": "none"}, "notes_on_the_results": {"notes": ["The free electrons' plasma energy is 2.93 eV (3.2 along a, 3.4 along b and 2.0 along c). The plasmon is given for light polarised along b, where the crystal conducts best. That polarisation's ε₁ first rises through zero at 0.57 eV, but with an ε₂ of 49 that is too damped to count as a plasmon. The lowest zero that is sharp, or has little loss, is the plasmon at 11.62 eV.", "Up to 8 eV, the mean ε₂ of the transitions between bands has a local peak of 13 at 3.8 eV. For light polarised along b, the ε₂ of the transitions between bands is already over 1 at 0.3 eV, the lowest energy that is looked at, so no onset is given. A clear window, in which it stays under 1 just above the plasmon, is looked for only where the plasmon lies under 5 eV.", "At 633 nm, by axis, ε is 0.24 + 11i along a, −2.6 + 9.5i along b and −0.38 + 21i along c. Depending on the polarisation, it reflects 43% along a, 48% along b and 55% along c, a contrast of 12 points.", "The absorption of a small sphere of it in water has no strong, clear peak between 0.5 and 5 eV, but rises to 51 μm² per μm³ by 5 eV. The sphere's plasmon needs ε₁ near −3.5 and a small ε₂.", "From 0.92 eV to 1.86 eV, ε₁ is negative for one polarisation and positive for another, and that is the widest of several such stretches. But to count as hyperbolic it has to be larger in size than ε₂ in both, and no such range is 0.05 eV wide. Within that stretch it comes nearest at 1.28 eV, where ε is 4.8 + 30i along a, −13 + 24i along b and 18 + 25i along c."]}, "run_times": {"this_property": ["r²SCAN single point with independent-particle optics (8 atoms, 336 k-points, 168-point k-mesh for the optics, 160 bands, k·p interpolation between the k-points): 2.6 min on 4 vCPUs (Intel Xeon)."]}}